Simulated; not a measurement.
{"formula": "Y2PtGe6", "space_group": "Amm2", "property": "relaxed structure and formation energy", "method": {"name": "r²SCAN", "program": "dft", "known_error": "On alloys and other crystals with few anions or none in our tests, it missed measured formation enthalpies by 0.05 eV per atom and volumes by 1.5% on average. Its competing phases and elements may have used any of our builds. Put on one zero, their energies agreed within 0.13 meV per atom in nine of ten, but about one magnetic run in fifty ended in another state."}, "notes": ["A learned potential took the relaxation's first steps, and DFT finished it. No distortion of lower symmetry was looked for, except any that an order of spins or orbitals brings, so the crystal may be unstable against one.", "The values with spin–orbit coupling rest on a further run, with no atom moved. All the others leave it out.", "The hull is built from a list of measured and predicted phases of these elements, in the same method. Most of those were relaxed by a learned potential and then loosely by DFT, which in a few left the potential's cell as it was.", "In our tests the cohesive energies of 22 transition metals missed by 0.4 eV per atom on average, and a compound carries its elements' errors in proportion.", "The states at the Fermi level are averaged over about 0.1 eV.", "A label such as Y1 counts that element's sites, in the structure's order.", "The formation energy is relative to hcp Y (ferromagnetic in r²SCAN, unlike the real metal; the moments lower that metal by about 40 meV per Y atom), fcc Pt and diamond Ge.", "The relaxed crystal is itself among the listed phases, one from the Materials Project."], "values": {"formation_energy_eV_per_atom": -0.566, "energy_above_hull_meV_per_atom": 94, "cohesive_energy_eV_per_atom": 4.7, "band_gap_eV": 0.0, "states_at_fermi_level_per_eV_per_atom": 0.23, "unenhanced_sommerfeld_coefficient_mJ_per_K2_per_mol_of_atoms": 0.54, "density_g_per_cm3": 7.41, "volume_Å3_per_atom": 20.13, "magnetic_order": "none", "formation_energy_with_spin_orbit_eV_per_atom": -0.563, "band_gap_with_spin_orbit_eV": 0.0, "states_at_fermi_level_with_spin_orbit_per_eV_per_atom": 0.23, "dimensions_of_bonding": 3, "is_polar": true, "nearest_neighbours_Å": {"Pt–Ge": 2.41, "Ge–Ge": 2.47, "Y–Ge": 3.01}, "neighbours": {"Y1": "10 Ge at 3.10 to 3.39 Å and 4 Pt at 3.14 Å", "Y2": "10 Ge (8 at 3.01 and 2 at 3.17 Å)", "Pt": "5 Ge (1 at 2.41, 2 at 2.48 and 2 at 2.49 Å) and 4 Y at 3.14 Å", "Ge1 and Ge3": "5 Ge (1 at 2.47 and 4 at 2.88 Å), 2 Pt at 2.48 to 2.49 Å and 2 Y at 3.35 to 3.39 Å", "Ge2 and Ge4": "5 Ge (1 at 2.47 and 4 at 2.88 Å) and 2 Y at 3.01 Å", "Ge5": "1 Pt at 2.41 Å, 2 Ge at 2.53 Å and 6 Y (4 at 3.10 and 2 at 3.17 Å)", "Ge6": "2 Ge at 2.53 Å (106° apart) and 6 Y (4 at 3.01 and 2 at 3.37 Å)"}, "lowest_mixture_of_other_formulas": [{"formula": "YPtGe2", "space_group": "Immm", "share_of_atoms": 0.444, "formation_energy_eV_per_atom": -0.937, "structure_is_from": "the Materials Project"}, {"formula": "Y3Ge5", "space_group": "Fdd2", "share_of_atoms": 0.296, "formation_energy_eV_per_atom": -0.774, "structure_is_from": "the Materials Project"}, {"formula": "Ge", "share_of_atoms": 0.259}], "energy_above_that_mixture_meV_per_atom": 79}, "structure": {"cell": {"a": 4.097, "b": 4.036, "c": 21.906}, "sites": [["Y", "2a", 0, 0, 0], ["Y", "2a", 0, 0, 0.3367], ["Pt", "2b", 0.5, 0, 0.5574], ["Ge", "2a", 0, 0, 0.622], ["Ge", "2a", 0, 0, 0.7346], ["Ge", "2b", 0.5, 0, 0.1231], ["Ge", "2b", 0.5, 0, 0.236], ["Ge", "2b", 0.5, 0, 0.4472], ["Ge", "2b", 0.5, 0, 0.8779]], "relaxed_in": "r²SCAN", "before_relaxation": {"source": "a calculated one from the Alexandria database", "space_group": "Amm2", "cell": {"a": 4.114, "b": 4.079, "c": 21.967}, "sites": [["Y", "2a", 0, 0, 0], ["Y", "2a", 0, 0, 0.3399], ["Pt", "2b", 0.5, 0, 0.5582], ["Ge", "2a", 0, 0, 0.624], ["Ge", "2a", 0, 0, 0.7385], ["Ge", "2b", 0.5, 0, 0.1248], ["Ge", "2b", 0.5, 0, 0.2394], ["Ge", "2b", 0.5, 0, 0.4475], ["Ge", "2b", 0.5, 0, 0.8762]]}}, "notes_on_the_results": {"notes": ["The crystal lies 94 meV per atom above another structure of this formula, one built by analogy with a form of Dy₂PdGe₆, in space group Cmce. That structure has a formation energy of −0.660 eV per atom and 19.9 Å³ per atom, and is listed with 36 atoms in its primitive cell. On its own mesh of k-points, that structure's gap is zero in r²SCAN.", "No lower state came from starting with parallel spins."]}, "run_times": {"relaxation_and_ground_state": ["The learned potential PET-MAD, first guess at the structure, which DFT may not use (9 atoms): 10 s on 4 vCPUs (AMD EPYC).", "r²SCAN single point, 5 runs (9 atoms): from 23 s (243 k-points, light settings) to 54 s (560 k-points) on 4 vCPUs (Intel Xeon), summing to 3.0 min.", "r²SCAN relaxation, 2 runs (9 atoms): 20 s (243 k-points, 5 steps) and 24 s (560 k-points, 4 steps) on 16 vCPUs (Intel Xeon).", "r²SCAN single point with band energies (9 atoms, 240 k-points, bands at 254 k-points): 20 s on 16 vCPUs (Intel Xeon).", "r²SCAN single point with density of states (9 atoms, 100 k-points, 800-point k-mesh for the density of states): 28 s on 4 vCPUs (Intel Xeon).", "r²SCAN+SOC single point with density of states (9 atoms, 100 k-points, 800-point k-mesh for the density of states): 43 s on 16 vCPUs (Intel Xeon).", "Together these used 43 vCPU-minutes."]}}